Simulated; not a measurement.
{"subject": "A step of wet etching: the Si–N bond of Si(OH)₃–N(CH₃)SiH₃, attacked in water by HF, with 3 further water molecules", "context": "The cluster is a free molecule that stands for one site of SiCN, with no lattice to hold it. The etchant is met in dilute HF. Clusters and etchants are crossed systematically, so this needn't be a workable etch, and one step's rate isn't a film's etch rate.", "cluster_smiles": "C[N:2]([SiH3])[Si:1](O)(O)O", "etchant_smiles": "[FH:3]", "numbered_atoms": "1 is the centre, 2 leaves it, and 3 or an atom like it attacks. Protons on N, O, S and halogens are free to move, so the names are of the starting forms.", "total_charge": 0, "method": {"search": "A learned potential (OrbMol-v2), with a correction for the solvent that we fitted to DFT, searched at random for the complexes, intermediates and saddles, with protons passing directly or by way of the other molecules. It kept only paths on which the named etchant breaks the named bond, though a water may bind the centre too, and which leave the cluster's other bonds whole. So an attack by another of the molecules, on another bond or on a capping group may be faster. Most of that search ran on a quicker network that we taught to copy the potential, which then refined the lowest. All structures are closed shells, so no path by way of radicals, or of the solid's own electrons and holes, was searched.", "structures_and_vibrations": "B3LYP-D4 in PySCF, in a C-PCM continuum of water with SMD's radii (but at least 2 Å for metals), then converged the lowest candidates, followed each saddle downhill to both its ends by relaxations in short steps, and gave the vibrations, by differences of its forces. Its basis is def2-SVP on H to F, and def2-TZVP on heavier atoms without the main groups' f functions, with diffuse functions on N, chalcogens and halogens. Every structure, vibration and energy here is from DFT or beyond. ", "energies": "Final energies are single points by PySCF, in the def2-TZVPD basis with density fitting, in SMD's continuum of water at 25 °C, with SMD18's radii for Br and I and at least 2 Å for each metal. Elements past Kr have def2's scalar-relativistic core potentials, and there is no other relativity, no spin–orbit coupling and no counterpoise correction. The second continuum is C-PCM, with 1.2 times the van der Waals radii (1.32 Å for H, and at least 2.4 Å for metals) and no surface tensions. The values in a vacuum are on the same structures. There most ions with two or more negative charges don't bind their last electrons, which only the basis holds in. CCSD(T) is a composite estimate of its basis limit in a vacuum, with ωB97M-V's solvation energy added: Hartree–Fock in quadruple zeta, MP2's correlation extrapolated from triple and quadruple zeta (both by PySCF), and Psi4's DLPNO-CCSD(T) less its local MP2 in triple zeta, with its normal cut-offs, but for a tight one on pairs and looser ones on triples. The bases are jun-cc-pV(n+d)Z for H, B to F and Al to Cl, cc-pwCVnZ for the d block, and aug-cc-pwCVnZ less its highest diffuse shell for the heavier p block, with core potentials from Cu on. The d block's outer cores and the heavier p block's d shells are correlated, and other cores are frozen. On 14 small reactions of ours, the local approximation was 0.014 eV (0.6% of their mean size) from canonical CCSD(T) on average, and at most 0.04 eV (3%), and bound every complex a little too weakly.", "charges_and_bond_orders": "Charges, Wiberg's bond orders (both in intrinsic atomic orbitals) and frontier levels are ωB97M-V's in SMD. Atoms are numbered by their lines in that point's own structure, and angles are in degrees.", "free_energies": "A free energy adds to each method's energy the zero-point and thermal terms of a rigid rotor and harmonic oscillator, with Grimme's free-rotor entropy for soft modes, at 1 mol/L. Each state is the lowest arrangement that was found for it, with no symmetry number or entropy of conformers, so values are for one bond. Changes of conformer and of hydrogen bonds, the moves of protons away from an intermediate's centre or within the reactants' and products' complexes, and a metal's uptake of water are all taken to be fast.", "barriers_and_rates": "The barrier is the largest rise in free energy along the path, from the separate reactants, their complex, or any intermediate that is reached before that rise's top. B3LYP-D4, with estimated thermal terms, judges which minima off the path are so reached. But where such a minimum seemed deep enough to raise the barrier, and its way in lay within about 30 kJ/mol of that top, ωB97M-V at 25 °C settles it for all methods. Every method's barrier is along the path that is lowest by ωB97M-V, which needn't be its own lowest. Rates are Eyring's, with no tunnelling or recrossing. The continuum is that of pure water at 25 °C at every temperature, which is a rough stand-in for a hot or concentrated bath, and its own entropy is counted in the energy. Bringing molecules together costs a gas's entropy here, so a barrier from the separate reactants probably grows too fast with temperature, by roughly 15 kJ/mol in 100 K, and these rates give no reliable activation energy."}, "known_errors": "These calculations missed their check against measurements, in every method. On 31 measured rates of molecules in water, ωB97M-V's barriers are 13 kJ/mol (17%) off on average, which is over a hundredfold in rate. It orders 49 of 53 clearly different pairs of molecules' rates rightly, but its differences are about as far off as the measured ones are large. Against 19 etch rates of Si, Ge and their compounds, each taken as one site's barrier, it's 27 kJ/mol (30%) off, and orders only 16 of 21 clear pairs rightly, so it doesn't predict selectivities. Its 22 activation energies are 30 kJ/mol (51%) too low on average. No molecule tested an oxidation, fluoride's attack on Si, or any bond of Si or Ge but Si–O, and nothing tested HfO₂, ZrO₂, a low-k film or any III–V compound but AlN. For Si–N bonds, ωB97M-V's barriers are 38 kJ/mol (40%) too low on average against six etch rates of silicon nitride, and they wrongly make it faster than silica in dilute HF. In our own tests, three new searches in place of the one, with an earlier and less thorough way of following them up, moved 102 barriers by 4 kJ/mol (6%) on average, 13 of them by over 10, and by at most 26. Converging and vibrating the structures again in a triple-zeta basis on every atom moved 21 smaller cases' barriers by 1.2 kJ/mol (1.4%) on average, and by at most 4. The forces leave out the grid's response. Adding it, on a finer grid, moved 34 structures' free energies by 0.3 kJ/mol on average (0.4% of a typical barrier), and by at most 3.", "separate_reactants": {"about": "The zero of every level is the cluster alone at 1 mol/L, and the etchant together with its waters at 1 mol/L, each in the continuum.", "cluster": {"centre": "Si4", "centre's_charge": 1.9, "centre's_neighbours": [{"atoms": "Si4–N2", "group": "N(C)(Si), which leaves", "length_ang": 1.706, "bond_order": 0.76, "charge": -1.04, "hydrogen_bonds_accepted": 0}, {"atoms": "Si4–O5", "group": "OH", "length_ang": 1.644, "bond_order": 0.74, "charge": -0.92, "hydrogen_bonds_accepted": 0, "angle_from_the_leaving_atom": 114}, {"atoms": "Si4–O6", "group": "OH", "length_ang": 1.641, "bond_order": 0.74, "charge": -0.91, "hydrogen_bonds_accepted": 0, "angle_from_the_leaving_atom": 111}, {"atoms": "Si4–O7", "group": "OH", "length_ang": 1.643, "bond_order": 0.74, "charge": -0.92, "hydrogen_bonds_accepted": 0, "angle_from_the_leaving_atom": 108}], "highest_filled_eV": -9.445, "lowest_empty_eV": 0.72}, "etchant_with_its_waters": {"molecules": "HF + 3 H₂O", "highest_filled_eV": -11.694}}, "mechanism": "associative: the centre takes a new group, and the bond breaks afterwards", "lowest_path_found": [{"point": "the reactants' complex", "molecules": "Si₂CH₁₀NO₃⁺ + F⁻ + 3 H₂O", "free_energy_at_25_C_kJ_per_mol": {"ωB97M-V": 24.6, "PBE0-D3(BJ)": 18.9, "r²SCAN-D4": 13.9, "LC-ωPBE-D3(BJ)": 22.7, "ωB97M-V in C-PCM": 26.2}, "energy_without_thermal_terms_by_ωB97M-V_kJ_per_mol": -43.3, "centre": "Si4", "centre's_charge": 1.91, "centre's_neighbours": [{"atoms": "Si4–N2", "group": "NH(C)(Si), which leaves", "length_ang": 1.846, "bond_order": 0.52, "charge": -0.83, "hydrogen_bonds_accepted": 0}, {"atoms": "Si4–O5", "group": "OH", "length_ang": 1.6, "bond_order": 0.86, "charge": -0.94, "hydrogen_bonds_accepted": 0, "angle_from_the_leaving_atom": 107}, {"atoms": "Si4–O6", "group": "OH", "length_ang": 1.623, "bond_order": 0.78, "charge": -0.9, "hydrogen_bonds_accepted": 0, "angle_from_the_leaving_atom": 107}, {"atoms": "Si4–O7", "group": "OH", "length_ang": 1.612, "bond_order": 0.8, "charge": -0.93, "hydrogen_bonds_accepted": 0, "angle_from_the_leaving_atom": 104}]}, {"point": "saddle 1", "what": "Between the two ends of its descents, Si4–F8 forms.", "unstable_mode_per_cm": "140i", "that_mode_mostly_changes": ["Si4–F8"], "free_energy_at_25_C_kJ_per_mol": {"ωB97M-V": 36.5, "PBE0-D3(BJ)": 42.2, "r²SCAN-D4": 31.3, "LC-ωPBE-D3(BJ)": 40.3, "ωB97M-V in C-PCM": 38.1}, "energy_without_thermal_terms_by_ωB97M-V_kJ_per_mol": -33.8, "centre": "Si4", "centre's_charge": 1.87, "centre's_neighbours": [{"atoms": "Si4–N2", "group": "NH(C)(Si), which leaves", "length_ang": 1.881, "bond_order": 0.5, "charge": -0.79, "hydrogen_bonds_accepted": 0}, {"atoms": "Si4–O5", "group": "OH", "length_ang": 1.622, "bond_order": 0.8, "charge": -0.92, "hydrogen_bonds_accepted": 0, "angle_from_the_leaving_atom": 96}, {"atoms": "Si4–O6", "group": "OH", "length_ang": 1.621, "bond_order": 0.79, "charge": -0.92, "hydrogen_bonds_accepted": 0, "angle_from_the_leaving_atom": 97}, {"atoms": "Si4–O7", "group": "OH", "length_ang": 1.624, "bond_order": 0.78, "charge": -0.91, "hydrogen_bonds_accepted": 0, "angle_from_the_leaving_atom": 95}, {"atoms": "Si4–F8", "group": "F", "length_ang": 2.427, "bond_order": 0.16, "charge": -0.64, "hydrogen_bonds_accepted": 3, "angle_from_the_leaving_atom": 179}]}, {"point": "intermediate 1", "what": "an adduct", "molecules": "Si₂CH₁₀NO₃F + 3 H₂O", "free_energy_at_25_C_kJ_per_mol": {"ωB97M-V": -20.3, "PBE0-D3(BJ)": -12.0, "r²SCAN-D4": -18.4, "LC-ωPBE-D3(BJ)": -16.6, "ωB97M-V in C-PCM": -18.2}, "energy_without_thermal_terms_by_ωB97M-V_kJ_per_mol": -95.5, "centre": "Si4", "centre's_charge": 1.9, "centre's_neighbours": [{"atoms": "Si4–N2", "group": "NH(C)(Si), which leaves", "length_ang": 1.97, "bond_order": 0.42, "charge": -0.79, "hydrogen_bonds_accepted": 0}, {"atoms": "Si4–O5", "group": "OH", "length_ang": 1.679, "bond_order": 0.67, "charge": -0.88, "hydrogen_bonds_accepted": 1, "angle_from_the_leaving_atom": 86}, {"atoms": "Si4–O6", "group": "OH", "length_ang": 1.662, "bond_order": 0.72, "charge": -0.91, "hydrogen_bonds_accepted": 0, "angle_from_the_leaving_atom": 88}, {"atoms": "Si4–O7", "group": "OH", "length_ang": 1.673, "bond_order": 0.69, "charge": -0.88, "hydrogen_bonds_accepted": 1, "angle_from_the_leaving_atom": 88}, {"atoms": "Si4–F8", "group": "F", "length_ang": 1.711, "bond_order": 0.52, "charge": -0.64, "hydrogen_bonds_accepted": 0, "angle_from_the_leaving_atom": 178}]}, {"point": "saddle 2", "what": "Between the two ends of its descents, Si4–N2 breaks.", "unstable_mode_per_cm": "128i", "that_mode_mostly_changes": ["N2–Si4"], "free_energy_at_25_C_kJ_per_mol": {"ωB97M-V": -10.0, "PBE0-D3(BJ)": -2.4, "r²SCAN-D4": -10.7, "LC-ωPBE-D3(BJ)": -3.2, "ωB97M-V in C-PCM": -3.4}, "energy_without_thermal_terms_by_ωB97M-V_kJ_per_mol": -79.8, "centre": "Si4", "centre's_charge": 1.94, "centre's_neighbours": [{"atoms": "Si4–N2", "group": "NH(C)(Si), which leaves", "length_ang": 2.424, "bond_order": 0.21, "charge": -0.82, "hydrogen_bonds_accepted": 0}, {"atoms": "Si4–O5", "group": "OH", "length_ang": 1.644, "bond_order": 0.75, "charge": -0.9, "hydrogen_bonds_accepted": 0, "angle_from_the_leaving_atom": 86}, {"atoms": "Si4–O6", "group": "OH", "length_ang": 1.663, "bond_order": 0.68, "charge": -0.88, "hydrogen_bonds_accepted": 1, "angle_from_the_leaving_atom": 78}, {"atoms": "Si4–O7", "group": "OH", "length_ang": 1.623, "bond_order": 0.8, "charge": -0.93, "hydrogen_bonds_accepted": 0, "angle_from_the_leaving_atom": 86}, {"atoms": "Si4–F8", "group": "F", "length_ang": 1.653, "bond_order": 0.56, "charge": -0.62, "hydrogen_bonds_accepted": 0, "angle_from_the_leaving_atom": 175}]}, {"point": "the products' complex", "molecules": "SiH₃O₃F + SiCH₇N + 3 H₂O", "free_energy_at_25_C_kJ_per_mol": {"ωB97M-V": -38.9, "PBE0-D3(BJ)": -41.6, "r²SCAN-D4": -47.6, "LC-ωPBE-D3(BJ)": -34.1, "ωB97M-V in C-PCM": -37.5}, "energy_without_thermal_terms_by_ωB97M-V_kJ_per_mol": -102.6, "centre": "Si4", "centre's_charge": 1.98, "centre's_neighbours": [{"atoms": "Si4–N2", "group": "NH(C)(Si), which leaves", "length_ang": 3.717, "bond_order": 0, "charge": -0.82, "hydrogen_bonds_accepted": 1}, {"atoms": "Si4–O5", "group": "OH", "length_ang": 1.619, "bond_order": 0.79, "charge": -0.94, "hydrogen_bonds_accepted": 0}, {"atoms": "Si4–O6", "group": "OH", "length_ang": 1.626, "bond_order": 0.77, "charge": -0.94, "hydrogen_bonds_accepted": 0}, {"atoms": "Si4–O7", "group": "OH", "length_ang": 1.623, "bond_order": 0.78, "charge": -0.93, "hydrogen_bonds_accepted": 1}, {"atoms": "Si4–F8", "group": "F", "length_ang": 1.612, "bond_order": 0.61, "charge": -0.59, "hydrogen_bonds_accepted": 0}]}], "barrier": {"at_25_C_kJ_per_mol": {"ωB97M-V": 36.5, "PBE0-D3(BJ)": 42.2, "r²SCAN-D4": 31.3, "LC-ωPBE-D3(BJ)": 40.3, "ωB97M-V in C-PCM": 38.1}, "range_over_the_methods_kJ_per_mol": 10.9, "that_range_as_percent_of_ωB97M-V's_barrier": 30, "by_ωB97M-V_it_runs": "from the separate reactants to saddle 1", "its_parts_by_ωB97M-V_kJ_per_mol": {"energy_in_a_vacuum": -42.2, "the_continuum": 8.4, "zero_point_energy": 17.1, "thermal_enthalpy": -2.6, "minus_T_times_entropy": 55.8}, "the_same_rise_by_the_structures'_B3LYP-D4_kJ_per_mol": 39.0}, "rates": [{"celsius": 25, "barrier_by_ωB97M-V_kJ_per_mol": 36.5, "log10_of_the_rate_per_second_with_1_mol_per_L_of_etchant": {"ωB97M-V": 6.4, "PBE0-D3(BJ)": 5.4, "r²SCAN-D4": 7.3, "LC-ωPBE-D3(BJ)": 5.7, "ωB97M-V in C-PCM": 6.1}, "log10_of_the_dilute_rate_constant_from_the_separate_reactants_by_ωB97M-V_L_per_mol_s": 6.4}, {"celsius": 80, "barrier_by_ωB97M-V_kJ_per_mol": 47.1, "log10_of_the_rate_per_second_with_1_mol_per_L_of_etchant": {"ωB97M-V": 5.9, "PBE0-D3(BJ)": 5.1, "r²SCAN-D4": 6.7, "LC-ωPBE-D3(BJ)": 5.3, "ωB97M-V in C-PCM": 5.7}}], "net_reaction": {"about": "That bond's reaction with the neutral reagent, between separate molecules in the continuum with no explicit water, each at 1 mol/L but for water, which is pure. Against eight measured equilibria, ωB97M-V's net reactions are 28 kJ/mol (109%) too favourable for the four in which HF replaces a borate's OH, and 6 (47%) off on average for the rest. Against the NBS tables (Wagman et al., J. Phys. Chem. Ref. Data 11, Suppl. 2, 1982), ωB97M-V in SMD hydrates a lone HF 14 kJ/mol (43%) too weakly, and a water 4 kJ/mol (16%) too strongly, which by itself makes the side with HF too high.", "smiles": "CN([SiH3])[Si](O)(O)O + F >> CN[SiH3] + O[Si](O)(O)F", "free_energy_at_25_C_kJ_per_mol": {"ωB97M-V": -78.5, "PBE0-D3(BJ)": -76.1, "r²SCAN-D4": -84.4, "LC-ωPBE-D3(BJ)": -74.0, "CCSD(T)": -78.4, "ωB97M-V in C-PCM": -79.1}, "energy_without_thermal_terms_by_ωB97M-V_kJ_per_mol": -68.4}, "starts_in_the_search": 9549, "series": ["Si(OH)₃ bound to N, in which what changes is the group that leaves", "Si(OH)₃–N(CH₃)SiH₃ with each etchant"], "structures_ang": {"the separate cluster": ["C -0.378 1.606 0.671", "N -0.130 0.164 0.416", "Si -0.343 -0.855 1.806", "Si 0.340 -0.279 -1.163", "O -0.777 0.086 -2.314", "O 0.600 -1.896 -1.277", "O 1.667 0.607 -1.555", "H -1.318 1.751 1.228", "H 0.442 2.060 1.254", "H -0.470 2.164 -0.272", "H 0.502 -0.369 2.930", "H 0.029 -2.247 1.472", "H -1.755 -0.811 2.272", "H -1.658 -0.310 -2.240", "H 1.299 -2.305 -0.745", "H 1.951 0.633 -2.481"], "the reactants' complex": ["C -0.003 -2.214 1.580", "N 0.250 -0.770 1.227", "Si 1.272 0.093 2.487", "Si -1.284 0.123 0.723", "O -1.872 -0.635 -0.557", "O -2.307 0.077 1.983", "O -0.819 1.660 0.577", "F -0.540 -1.027 -2.590", "O 1.639 -0.564 -1.181", "O 0.892 2.192 -1.358", "O -0.433 1.391 -3.559", "H 0.956 -2.737 1.684", "H -0.590 -2.684 0.782", "H -0.559 -2.272 2.525", "H 0.361 0.508 3.570", "H 2.257 -0.905 2.944", "H 1.908 1.232 1.804", "H -1.329 -0.810 -1.419", "H -2.861 -0.703 2.133", "H -0.175 1.928 -0.145", "H 0.899 -0.811 -1.794", "H 1.672 0.412 -1.246", "H 0.840 -0.769 0.344", "H 0.409 2.026 -2.214", "H 1.289 3.073 -1.430", "H -1.337 1.737 -3.621", "H -0.532 0.448 -3.249"], "saddle 1": ["C -1.487 0.891 -2.492", "N -0.203 1.176 -1.759", "Si 1.271 0.971 -2.842", "Si -0.069 0.281 -0.109", "O -1.211 1.141 0.657", "O -0.428 -1.202 -0.657", "O 1.490 0.669 0.126", "F 0.157 -0.845 2.029", "O 2.666 -0.351 2.343", "O -0.532 -3.188 1.195", "O -1.732 0.435 3.230", "H -1.455 -0.128 -2.896", "H -1.609 1.611 -3.311", "H -2.330 0.980 -1.796", "H 0.804 1.330 -4.197", "H 1.672 -0.444 -2.770", "H 2.307 1.902 -2.365", "H -1.456 0.958 1.599", "H -0.509 -1.977 -0.046", "H 2.010 0.318 0.894", "H 3.214 -1.132 2.174", "H 1.736 -0.689 2.413", "H -0.233 2.173 -1.503", "H -0.287 -2.393 1.736", "H -1.432 -3.419 1.468", "H -1.397 1.068 3.883", "H -0.958 -0.140 2.996"], "intermediate 1": ["C 0.120 2.111 0.372", "N 0.164 0.800 -0.347", "Si 1.060 0.903 -1.924", "Si -1.575 -0.115 -0.489", "O -0.760 -1.252 -1.417", "O -2.179 1.265 -1.190", "O -1.558 -0.284 1.175", "F -3.061 -0.950 -0.635", "O 1.178 -2.895 -0.252", "O 0.310 -0.327 3.190", "O 2.213 -0.744 1.188", "H -0.320 2.880 -0.274", "H 1.135 2.418 0.659", "H -0.493 2.012 1.276", "H 1.969 2.065 -1.798", "H 1.844 -0.330 -2.106", "H 0.107 1.131 -3.025", "H -1.332 -1.908 -1.844", "H -3.111 1.205 -1.446", "H -2.346 -0.718 1.534", "H 0.757 0.181 0.237", "H 1.783 -3.196 -0.946", "H 0.515 -2.338 -0.718", "H -0.379 -0.244 2.489", "H 0.397 0.563 3.562", "H 1.638 -0.658 1.982", "H 1.923 -1.574 0.747"], "saddle 2": ["C 0.820 -1.824 -0.926", "N 0.726 -0.577 -0.132", "Si 1.971 -0.373 1.117", "Si 0.505 1.413 -1.498", "O 1.857 0.887 -2.270", "O 0.659 2.065 0.024", "O -0.948 0.832 -1.927", "F 0.422 2.835 -2.337", "O -2.500 -1.085 -0.887", "O -2.164 -0.857 1.803", "O -1.311 1.729 1.974", "H 0.120 -1.789 -1.772", "H 0.597 -2.717 -0.320", "H 1.838 -1.942 -1.330", "H 1.433 0.420 2.238", "H 2.375 -1.715 1.614", "H 3.158 0.274 0.515", "H 2.229 0.020 -2.067", "H -0.606 1.844 1.297", "H 0.806 3.025 0.041", "H -0.195 -0.550 0.312", "H -1.431 0.076 -1.501", "H -2.200 -1.972 -1.135", "H -2.436 -1.059 0.102", "H -2.976 -0.945 2.324", "H -0.871 1.902 2.820", "H -1.877 0.085 1.920"], "the products' complex": ["C 0.772 2.956 -0.641", "N 1.468 1.706 -1.007", "Si 2.636 1.047 0.122", "Si -1.922 0.230 -0.629", "O -2.952 -0.989 -0.898", "O -1.707 0.621 0.935", "O -0.520 -0.045 -1.399", "F -2.656 1.526 -1.244", "O -0.082 -1.081 2.312", "O -1.990 -3.455 -0.514", "O 0.518 -2.406 -0.106", "H 1.449 3.827 -0.609", "H -0.030 3.165 -1.366", "H 0.310 2.842 0.350", "H 3.746 1.991 0.420", "H 3.186 -0.189 -0.479", "H 1.920 0.753 1.384", "H -2.644 -1.928 -0.750", "H -1.129 0.035 1.485", "H 0.259 0.603 -1.248", "H 0.668 -0.640 2.743", "H -0.514 -1.594 3.013", "H -1.049 -3.212 -0.320", "H -2.322 -3.863 0.301", "H 0.329 -1.646 -0.692", "H 0.416 -2.028 0.794", "H 1.841 1.774 -1.958"]}, "run_times": ["search by a learned potential (OrbMol-v2) plus a model of solvation (27 atoms): 742 s on 32 vCPUs (AMD EPYC).", "convergence of saddles, with the descents to their ends, by B3LYP-D4 in C-PCM water, in PySCF, 2 runs (27 atoms): 421 to 718 s each on 8 vCPUs (AMD EPYC).", "relaxation of the lowest candidates by B3LYP-D4 in C-PCM water, in PySCF, 3 runs (27 atoms): 325 to 502 s each on 8 vCPUs (AMD EPYC).", "vibrations by B3LYP-D4 in C-PCM water, in PySCF, 6 runs (16 to 27 atoms): 153 to 1,775 s each on 16 vCPUs (AMD EPYC, Intel Xeon).", "search by a learned potential (OrbMol-v2) plus a model of solvation, 2 runs (11 to 16 atoms): 222 to 238 s each on 16 vCPUs (AMD EPYC).", "relaxation of the lowest candidates by B3LYP-D4 in C-PCM water, in PySCF, 5 runs (2 to 16 atoms): 12 to 235 s each on 4 vCPUs (AMD EPYC).", "vibrations by B3LYP-D4 in C-PCM water, in PySCF, 4 runs (2 to 11 atoms): 7 to 113 s each on 4 vCPUs (AMD EPYC).", "search by a learned potential (OrbMol-v2) plus a model of solvation, 3 runs (2 to 10 atoms): 11 to 142 s each on 4 vCPUs (AMD EPYC).", "def2-TZVPD single points in PySCF, in four functionals in SMD water, and in ωB97M-V also in C-PCM and a vacuum, 10 runs (2 to 27 atoms): 11 to 1,039 s each on 4 vCPUs (AMD EPYC, Intel Xeon)."]}